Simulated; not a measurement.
{"formula": "Cs2LiMoBr6", "space_group": "Fm-3m", "property": "band gap", "method": {"name": "HSE06, without phonons or spin–orbit coupling", "program": "dft", "known_error": "In our one test on a magnet of a 4d or 5d metal HSE06's gap was about 2 eV wider than the measured one, and in 44 magnetic insulators of 3d metals it missed by 0.7 eV on average."}, "notes": ["Whether the gap is direct is judged in the zone of the magnetic cell, which is twice as large as the crystal's primitive cell and folds its bands.", "Excitations within a partly filled d shell can absorb light far below this gap.", "An atomic sphere holds only a third to three quarters of a 4d or 5d ion's spin.", "The remaining notes are on the crystal's structure and ground state.", "r²SCAN+U+rVV10 can choose the wrong magnetic order, or give one to a crystal that really has none."], "caution": "The crystal's structure or ground state is in some doubt; see the notes after the results.", "structure": {"cell": {"a": 10.716}, "sites": [["Cs", "8c", 0.25, 0.25, 0.25], ["Li", "4a", 0, 0, 0], ["Mo", "4b", 0.5, 0.5, 0.5], ["Br", "24e", 0.2551, 0, 0]], "relaxed_in": "r²SCAN+U+rVV10 (U = 2.7 eV on Mo)", "starting_structure": "a calculated one from the Alexandria database"}, "values": {"band_gap_eV": 2.99, "gap_type": "direct", "least_direct_gap_eV": 2.99, "sizes_of_the_largest_moments_within_atomic_spheres_μB": {"Mo": 2.25}}, "ground_state": {"method": "r²SCAN+U+rVV10", "program": "dft", "energy_above_hull_meV_per_atom": 1, "band_gap_eV": 2.81, "magnetic_order": "antiferromagnetic"}, "notes_on_the_results": {"notes": ["The remaining notes are on the crystal's structure and ground state.", "The gap in r²SCAN+U+rVV10 may be too narrow, but a U on Mo or W can also open a gap in a crystal that is really a metal."]}, "run_times": {"this_property": ["HSE06 single point with band energies (20 atoms, 18 k-points, bands at 5 k-points, spin-polarised): 42 s on 16 vCPUs (Intel Xeon).", "PBEsol+U single point (20 atoms, 4 k-points, spin-polarised): 7 s on 4 vCPUs (Intel Xeon).", "HSE06 single point (20 atoms, 18 k-points, spin-polarised): 46 s on 16 vCPUs (Intel Xeon).", "Together these used 24 vCPU-minutes."]}}